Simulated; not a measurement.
{"formula": "Ga2S3", "space_group": "Cc", "property": "vacancy", "of": {"defect": "S vacancy", "site": ["S", "4a", 0.2021, 0.0893, 0.6343], "charge": 0}, "method": {"name": "r²SCAN supercell, relaxed in a fixed cell", "program": "dft", "known_error": "In 25 pure metals the vacancy's energy was 0.3 eV from the measured one on average and up to 1.1 eV off, and five vacancies other than O's in compounds with a gap were 0.2 to 1.1 eV too low; no alloy or metallic compound was checked, and of magnetic compounds only two oxides, whose O vacancies were 0.3 and 0.9 eV too high."}, "notes": ["It is in a supercell of 60 atoms that repeats every 11.3 Å.", "In the compound the chemical potential of S is at most its element's, and wherever it is lower, the vacancy costs less by as much.", "Only the neutral defect was calculated, though in a crystal with a gap a charged one may cost less.", "An element's sites are numbered in the order in which the structure lists them.", "The remaining notes are on the crystal's structure and ground state.", "The gap in r²SCAN is typically 20 to 30% too narrow, by our tests."], "structure": {"cell": {"a": 11.254, "b": 6.458, "c": 7.059, "beta": 121.07}, "sites": [["Ga", "4a", 0, 0.0664, 0], ["Ga", "4a", 0.1591, 0.4023, 0.4903], ["S", "4a", 0.0303, 0.4128, 0.1076], ["S", "4a", 0.2021, 0.0893, 0.6343], ["S", "4a", 0.3631, 0.413, 0.117]], "relaxed_in": "r²SCAN", "starting_structure": "a measured one from the Crystallography Open Database"}, "values": {"formation_energy_with_its_atom_put_in_its_element_eV": 1.66, "the_same_with_no_atom_moved_eV": 2.69, "element_as": "orthorhombic S₈ (space group Fddd)", "change_of_net_moment_muB": 0.0}, "ground_state": {"method": "r²SCAN", "program": "dft", "energy_above_hull_meV_per_atom": 0, "magnetic_order": "none"}, "notes_on_the_results": {"notes": ["Of the sites that DFT relaxed, the cheapest is S2.", "Relaxing moves the nearest atoms: 2 Ga by 0.37 Å inwards on average. The only distance that shortens by 0.4 Å or more, to under 3.6 Å, is Ga–Ga, from 3.54 to 2.59 Å.", "The crystal's gap in r²SCAN is 2.33 eV, and the vacancy leaves no level deep in it, and no free electrons or holes. Its empty levels lie down to about 0.1 eV under the conduction band, and its filled levels lie in the valence band or near it, so any electrons that it frees lie that low, which doesn't rule out a deep donor.", "A learned potential (PET-OMat) gave DFT its first guesses, and found no other low minimum by pushing the atoms around this vacancy. From the undistorted crystal, DFT reached the same energy. Also relaxed: S3, 0.78 eV higher (its largest move is Ga's 1.16 Å and its shortest new contact is Ga–S at 2.39 Å). A further site was relaxed only with that potential, which puts S1 higher, though it can misrank them."]}, "run_times": {"this_property": ["The learned potential PET-OMat, relaxations of a supercell with a vacancy (59 atoms, 3 defect positions): 40 s on 16 vCPUs (Intel Xeon).", "r²SCAN relaxation in a fixed cell, 5 runs (5 k-points): from 89 s (59 atoms, 4 steps) to 7.0 min (59 atoms, 17 steps) on 16 vCPUs (AMD EPYC), summing to 15 min.", "r²SCAN single point, 11 runs (59 atoms): from 18 s (5 k-points) to 89 s (5 k-points, spin-polarised) on 16 vCPUs, summing to 12 min.", "r²SCAN single point, 2 runs (10 atoms): 3 s (30 k-points) and 7 s (108 k-points) on 4 vCPUs (AMD EPYC).", "Together these used 7.4 vCPU-hours.", "Its runs, timed or not, include those on the perfect crystal, but not any shared ones behind its element's energy."]}}